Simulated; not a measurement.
{"property": "adsorption energy beyond DFT", "adsorbate": "OH", "adsorbate_name": "hydroxyl radical", "adsorbate_formula": "HO", "surface": "bare Al(111)", "series": ["Adsorption of OHx on bare Al(111), changing the number of H", "Adsorption of the radicals CH3, NH2, OH and F on bare Al(111), changing the element", "Adsorption of OH on the close-packed faces of bare metals, changing the metal"], "definition": "The energy of the slab with one adsorbate, less those of the relaxed clean slab and the free adsorbate, so that a negative one means binding. It has no zero-point, thermal or spin–orbit term.", "slab": "The slab was cut from the bulk crystal, with 4 atomic layers. The lowest 2 are held at the bulk's places. Its cell has 64 Al, and one adsorbate on one side, which is 0.91 per nm².", "structures": "A value beyond DFT is from single points on r²SCAN+rVV10's lattice and structures, and not at its own minimum. The structure with the adsorbate is the lowest found in which it stays whole, from poses that learned potentials proposed. Its O is bonded to 3 Al of the surface, in a hollow with no atom of the next layer beneath it.", "methods": {"RPA": "Exact exchange and the RPA's correlation on PBEsol's orbitals, with PAW, cutoffs of 570 eV for the orbitals and 200 eV for the response, and the DFT code's own corrections for that cutoff and for the mesh. It takes the whole slab, without spin, in a cell 22 Å high, with a shifted 2×2 mesh, and the free adsorbate in a box, spin-polarised, with 1 unpaired electron. The slab has Fermi–Dirac smearing of 0.1 eV.", "the functionals": "Plane-wave PAW DFT, with a dipole correction and Gaussian smearing of 0.2 eV, extrapolated to none. r²SCAN+rVV10 relaxed the slabs at a cutoff of 570 eV with a shifted 2×2 mesh, and their energies are single points with a Γ-centred 3×3 mesh. rev-vdW-DF2, vdW-DF2 and RPBE each relaxed the lowest structure and its references again, with no search of its own (so a looser form may be lower in it) and with the slab scaled to its own lattice, at 510 eV (570 for vdW-DF2). The free adsorbate is in a box, at Γ with 0.01 eV of smearing. The DFT code's cutoffs are the middle of a smooth edge, and its single points have its search for lower electronic states. The slab's runs have no spin, and that with the adsorbate was tested for a magnetic state."}, "known_errors": {"beyond DFT": "This sort of face and adsorbate is unchecked against measurements. Against 14 measured energies of H, O, I, CH₃, CO and NO on late transition metals, RPA erred by 0.12 eV (6%) on average, which met our marks; r²SCAN+rVV10 erred by 0.54 eV (27%) in the same cases. In tests of convergence alone, a finer mesh or a higher response cutoff moved the RPA by 0.01 eV (1%) on average.", "the functionals": "Against 21 measured energies of atoms, CH₃, CO and NO on late transition metals, most at a higher coverage than ours, r²SCAN+rVV10 failed our check. It missed them by 0.55 eV on average (23% of their mean), always binding too strongly, and changes between like cases by 0.14 eV (38%). The other methods' errors in the energies were 20% in rev-vdW-DF2, 8% in vdW-DF2 and 8% in RPBE. For CO and NO alone r²SCAN+rVV10's error was 51%, and it put CO on another site on 4 of 5 metals where it is measured on top. Against the RPA on its own structures, on Cu, Ru, Mo and TiN, r²SCAN+rVV10 bound molecules more strongly by 0.42 eV on average (44%, in 38 cases), and atoms and radicals by 0.45 eV (12%, in 17). rev-vdW-DF2 did so by 21% and 13%. In 70 random cases, two searches that were at least as thorough as this one differed by over 0.05 eV in five (by up to 1.2 eV, or about 50%), and in a sixth only one of them found a minimum with the molecule whole. So a lower structure is missed in a few per cent or more. In 25 cases, 1.3 to 2 times the area moved the energy by 0.02 eV on average (1%), and 0.19 at most. On ten metallic faces two more held layers moved CO's and O's energies by 0.06 eV on average (2%), and by 0.13 at most."}, "doubts": ["Some of these results are doubtful; see the notes after them."], "adsorption_energy_eV": {"RPA": -3.62, "r²SCAN+rVV10": -3.94, "rev-vdW-DF2": -4.09, "vdW-DF2": -3.83, "RPBE": -3.49}, "agreement": "All the methods agree on the sign.", "structure": {"about": "In Å, from the slab's nearest atom, with z along the outward normal.", "cell_ang": [[11.281, 0.0, 0.0], [-5.641, 9.77, 0.0], [0.0, 0.0, 24.0]], "adsorbate": ["O -1.48 -0.87 1.09", "H -1.46 -0.88 2.06"], "nearest_atoms_of_the_slab": ["Al 0.00 0.00 0.00", "Al -1.49 -2.59 0.00", "Al -2.99 0.00 0.01", "Al 1.35 -2.50 0.00", "Al -1.50 2.42 -0.01", "Al -4.33 -2.50 -0.01", "Al -1.50 0.75 -2.27", "Al -2.89 -1.66 -2.27", "Al -0.08 -1.68 -2.28", "Al 2.75 -0.04 0.05"]}, "notes_on_the_results": {"doubts": ["In vdW-DF2 an atom of the slab far from the adsorbate moved by 0.2 Å, so that value may depend on the size of the cell, and compare two forms of the slab."]}, "run_times": ["the RPA on PBEsol's orbitals, in the DFT code (66 atoms): 158 s on one H100.", "the RPA on PBEsol's orbitals, in the DFT code (64 atoms): 109 s on one H200.", "the RPA on PBEsol's orbitals, for the free adsorbate, in the DFT code (2 atoms): 11 s on one H200."]}